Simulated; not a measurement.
{"film": "amorphous Ga–Zn oxide (Ga:Zn = 2:1)", "defect": "one H in an oxygen vacancy", "series": "Single H atoms in oxygen vacancies in amorphous Ga–Zn oxide (Ga:Zn = 2:1), from site to site", "method": "Plane-wave PAW DFT in our DFT code, at the one k-point (¼, ¼, ¼) and at the film's own fixed lattice. r²SCAN found the structures, with the middle of a smooth cutoff at 330 eV in the searches and then at 540 eV. HSE06, DD-PBE0 and HISS are single points at those structures, at 510 eV. DD-PBE0 has 1/ε∞ = 0.313 of exact exchange, by the film's calculated ε∞, and HISS is a double range-separated hybrid. An even number of electrons was relaxed without spin, and then tested for a lower magnetic state in r²SCAN, but in the hybrids only at saddles with a narrow gap. \"HSE06, relaxed\" is no single point, but has each structure converged again in HSE06. At each charge DFT relaxed starting structures about the site, and for a full shell that stayed there a learned potential proposed more. The lowest form at the site was taken, which needn't be the lowest in the cell. Where hops were searched, it then settled, step by step, into any lower minimum that it reaches with its electrons kept, either over less than 0.2 eV or, if that minimum is no hop away, by a way no higher than its lowest hop. Values are for the settled form unless they say otherwise. Only forms with the H on metal were searched, and a hydroxyl beside trapped electrons may lie lower. Further electrons count as the defect's if a metal within 4.2 Å of the H has a good share of them, so their trap may be a new bond beside it. Some starts at −1 moved metals or an O by 1 to 3 Å to make room for one, and how fast such a form arises is unknown. The learned potential followed up only the first round of those starts, and only where that gave a new or lower form. A formation energy has the Fermi level at the conduction edge, counts O from ½O₂ and H from ½H₂ at rest, and has Kumagai and Oba's correction for a charge's images. A level (q/q′) is the Fermi level at which those charges tie. Levels are counted from the same method's conduction edge in the perfect cell, with its atoms at rest, so a negative one is in the gap and a positive one in the band. That edge is at Γ, from a 2×2×2 mesh. Electrons that spread over more than a quarter of the atoms are the band's, and give no value. Atoms' shares and charges, lengths and harmonic wavenumbers are r²SCAN's. A free energy adds the ideal gas and three modes for each atom that comes or goes, and no other change in the film's vibrations or edges. To see whether the glass itself had relaxed, each full shell's form was undone, with any missing O put back in the best of up to 25 holes. A form one hop away wasn't, and may include such a gain. It's the end of one of the lowest few hops, and others may end lower. In, Ga and Zn count as bonded to O within 2.65, 2.35 and 2.5 Å, and to H within 2.45, 2.2 and 2.25. A bond to O is broken or made if it passes that by 0.15 Å on both sides. Coordinates are in Å from the O, the vacant site, the H or the middle of two H.", "film's_making": "The film is modelled by 8 cubic, periodic and stoichiometric cells of 168 atoms, with no surface and no hydrogen of their own. A learned potential cooled each from a melt, at 10 K/ps from 1,900 to 700 K, at no pressure. r²SCAN relaxed the cells to zero pressure, though a cube keeps a shear stress of about 1 GPa, and aged them: it put a vacancy (neutral, and +2) or a proton at each O, or a hydride beside each metal atom, relaxed, undid that and relaxed again, and kept any form that was over 0.04 eV lower with no O–O or metal–metal bond. A wider search can still find lower ones. A sputtered or ALD film isn't made so, and its structure may differ.", "known_errors": "At 34 sites r²SCAN's search was repeated with twice the effort and another seed. Of their 60 forms, 49 kept their energy within 0.05 eV. Seven came out lower, by up to 0.4 eV (about 30% of r²SCAN's gap), and four higher, by up to 0.75. Forms in five compositions were relaxed again in cells eight times as large, in r²SCAN at the lower cutoff and with no new search. Some bare vacancies then gave their electrons to the band, and fell by 0.4 to 1.5 eV (30% of r²SCAN's gap or more), so the small cell can hold forms that a film wouldn't. They were all three neutral ones whose filled level lay within 0.3 eV of the conduction edge, three of 13 from there to 0.7, and seven of nine at +1 within 0.6, but none of 13 deeper forms. With electrons kept at the defect, 39 levels moved by 0.05 eV (root mean square; 4% of that gap), and 81 formation energies by 0.06, but 20 others, in which more than five atoms move over 0.5 Å, by 0.18 (15%). At the same structures, 16 r²SCAN levels differed in VASP by 0.04 eV, and 40 formation energies by 0.07 (root mean squares; 3 and 5% of the gap). From each method's conduction edge, 29 levels lay on average 0.57 eV higher in r²SCAN than in the RPA with G₀W₀'s edge, and 0.40 higher in HSE06 (19 and 14% of G₀W₀'s gap). DD-PBE0's and HISS's differed from the RPA's by 2 and 5% of it (root mean squares), though their gaps are 17% wider. Those tests were made before starts that rearrange the film were added at −1. With about twice the starts, that form's energy then stayed within 0.05 eV at 11 of 16 sites, fell at two, by up to 0.7 eV (about half of r²SCAN's gap), and rose at three, by up to 0.5. In cells eight times as large, 20 forms with two electrons trapped beside one H were relaxed again too. Five of the nine whose filled level lay over r²SCAN's conduction edge or within 0.3 eV of it gave them to the band, but none of 11 deeper ones. With their electrons kept, their levels moved by 0.05 eV (root mean square; 3% of r²SCAN's gap). ", "lab_check": "We found no measured thermodynamic level or formation energy of this defect in an amorphous film, so those and their trends with composition are unchecked. In crystalline ZnO, r²SCAN makes H on an O site a shallow donor, as is observed. Five of hydrogen's harmonic wavenumbers in crystalline ZnO and In₂O₃ were 5.3% from measured ones in r²SCAN (root mean square, with the stretches' anharmonicity taken out), which just misses our bar of 5%. This defect's two were 8% low and 5% high. HSE06's gap of amorphous InGaZnO₄ is 21% under measured ones, and DD-PBE0's and HISS's are 8 to 9% over.", "cell": {"atoms": "Ga48 Zn24 O96", "side_Å": 12.79, "film's_density_g/cm³": 5.08}, "site": "cell 5, site 164 (Ga2Zn), an O that was chosen at random, apart from its cell's others", "that_O_in_the_perfect_film": {"its_metals_(and_how_many_O_each_has)": "Ga at 1.82 Å (4 O), Ga at 1.84 Å (4 O), Zn at 1.95 Å (5 O)", "Bader_charge_e": -1.32, "electron's_potential_energy_over_the_mean_at_O_eV": -0.01, "atoms_within_3.5_Å_xyz": "O 0.00 0.00 0.00; Ga -0.65 1.52 -0.77; Ga 1.50 -0.98 0.39; Zn -1.31 -1.38 0.46; O 0.47 -2.52 0.56; O 2.18 0.27 1.62; O 0.42 2.87 -0.22; O -2.67 -0.64 -1.03; O -0.14 -1.69 -2.41; O -1.01 1.16 -2.53; Zn 1.23 2.25 1.49; O -2.28 2.00 -0.01; O -2.45 0.00 1.87; Ga -1.62 -0.60 -2.57; O 0.18 1.29 2.99; O 3.06 -1.65 -0.38"}, "cell's_gap_eV": {"r²SCAN": 2.04, "HSE06": 3.27, "DD-PBE0": 4.62, "HISS": 4.23, "HSE06, relaxed": 3.29}, "calculated_static_permittivity_in_the_correction": 10.4, "charges": [{"charge": "+1", "starting_structures": "28", "hydrogen_is": "H on metal", "hydrogen": [{"nearest_O_Å": 2.543, "its_metals": "Ga at 1.59 Å (3 O), Zn at 1.92 Å (4 O)", "Bader_charge_e": -0.44}], "from_the_chosen_site_Å": 0.22, "film's_change": {"furthest_move": "O by 1.22 Å", "move_over_0.5_Å": "2 O, 2 Ga and 1 Zn", "bonds_broken": "2 Ga–O and 1 Zn–O", "bonds_made": "3 Ga–O"}, "atoms_within_3.5_Å_xyz": "H 0.00 0.00 0.00; Ga -0.47 1.31 -0.77; Zn -1.13 -1.42 0.61; O 0.64 -2.38 0.64; Ga 2.12 -1.31 0.97; O 2.47 0.48 1.05; O -2.43 -0.76 -1.03; O 0.62 2.70 -0.31; O -2.10 1.88 -0.06; Zn 1.38 2.09 1.40; O -0.82 1.04 -2.56; O -2.26 -0.15 1.82; O 0.05 -1.73 -2.43; Ga -1.46 -0.70 -2.62; O 0.33 1.02 2.90; Ga -3.27 0.41 0.23", "H's_wavenumbers_cm⁻¹": [1802, 871, 626], "formation_energy_eV": {"r²SCAN": 3.43, "HSE06": 3.54, "DD-PBE0": 4.12, "HISS": 4.08, "HSE06, relaxed": 3.55}, "of_which_the_images'_correction_in_r²SCAN_eV": 0.1, "to_add_for_a_free_energy_eV": {"note": "Those two gases can't be in equilibrium together. In H₂, water sets a far lower potential for O, which wasn't calculated."}}, {"charge": "0", "starting_structures": "11, of which 3 trapped their charge elsewhere in the film and 3 gave electrons to the conduction band", "hydrogen_is": "H on metal", "hydrogen": [{"nearest_O_Å": 2.605, "its_metals": "Ga at 1.69 Å (3 O), Ga at 1.74 Å (3 O)", "Bader_charge_e": -0.47}], "trapped_electrons": {"of_the_highest_filled_level": "Ga with 3 O has 42% (and gains 0.56 e)"}, "from_the_chosen_site_Å": 0.49, "film's_change": {"furthest_move": "O by 1.11 Å", "move_over_0.5_Å": "6 O, 4 Zn and 2 Ga", "bonds_broken": "2 Ga–O and 5 Zn–O", "bonds_made": "3 Ga–O and 6 Zn–O"}, "trapped_electrons'_Kohn–Sham_level_eV": {"r²SCAN": -0.69, "HSE06": -1.31, "DD-PBE0": -2.48, "HISS": -1.92, "HSE06, relaxed": -1.35}, "formation_energy_eV": {"r²SCAN": 4.42, "HSE06": 4.43, "DD-PBE0": 4.57, "HISS": 4.85, "HSE06, relaxed": 4.43}}, {"charge": "−1", "starting_structures": "68, of which 23 gave electrons to the conduction band, 5 trapped their charge elsewhere in the film and 4 went to another place or bonding", "hydrogen_is": "H on metal", "hydrogen": [{"nearest_O_Å": 2.567, "its_metals": "Ga at 1.57 Å (3 O), Zn at 2.01 Å (4 O)", "Bader_charge_e": -0.43}], "trapped_electrons": {"of_the_highest_filled_level": "Ga with 3 O has 24% (and gains 0.81 e), Zn with 3 O has 18% (and gains 0.34 e)", "closest_of_those_metals": "Ga–Zn at 2.49 Å, against 4.68 in the perfect film"}, "from_the_chosen_site_Å": 0.17, "film's_change": {"furthest_move": "Zn by 1.20 Å", "move_over_0.5_Å": "5 Zn, 3 Ga and 5 O", "bonds_broken": "4 Ga–O and 5 Zn–O", "bonds_made": "3 Ga–O and 5 Zn–O"}, "atoms_within_3.5_Å_xyz": "H 0.00 0.00 0.00; Ga -0.46 1.30 -0.75; Zn -0.96 -1.77 -0.06; O 0.60 -2.32 0.92; Ga 2.06 -1.25 1.01; O 2.46 0.52 1.00; O -2.49 -0.72 -1.08; O 0.57 2.74 -0.31; O -0.76 0.98 -2.56; O -2.09 1.92 -0.09; O -0.20 -1.91 -2.12; Zn 1.47 2.19 1.37; O -2.40 0.03 1.87; O 0.33 1.10 2.92; Ga -1.52 -0.72 -2.67; Ga -3.26 0.46 0.19", "H's_wavenumbers_cm⁻¹": [1885, 810, 603], "trapped_electrons'_Kohn–Sham_level_eV": {"r²SCAN": -0.99, "HSE06": -1.75, "DD-PBE0": -2.92, "HISS": -2.36, "HSE06, relaxed": -1.77}, "formation_energy_eV": {"r²SCAN": 4.14, "HSE06": 3.71, "DD-PBE0": 3.23, "HISS": 3.61, "HSE06, relaxed": 3.69}, "of_which_the_images'_correction_in_r²SCAN_eV": 0.12, "to_add_for_a_free_energy_eV": {"note": "Those two gases can't be in equilibrium together. In H₂, water sets a far lower potential for O, which wasn't calculated."}}], "level_(+1/−1)_from_the_conduction_edge_eV": {"r²SCAN": 0.36, "HSE06": 0.09, "DD-PBE0": -0.45, "HISS": -0.23, "HSE06, relaxed": 0.07}, "stable_charge_at_the_conduction_edge,_before_any_hop": {"r²SCAN": "+1", "HSE06": "+1", "DD-PBE0": "−1", "HISS": "−1", "HSE06, relaxed": "+1"}, "those_methods_agree_on_it": false, "formation_energy_of_this_site's_vacancy_with_no_H,_before_any_settling_elsewhere,_by_charge_eV": {"+2": {"r²SCAN": 4.59, "HSE06": 4.9, "DD-PBE0": 6.06, "HISS": 5.87, "HSE06, relaxed": 4.93}, "0": {"r²SCAN": 3.9, "HSE06": 3.73, "DD-PBE0": 3.89, "HISS": 4.21, "HSE06, relaxed": 3.73}}, "energy_of_filling_it_from_H₂,_for_each_H,_with_electrons_at_the_conduction_edge_eV": {"from charge 0 to +1": {"r²SCAN": -0.47, "HSE06": -0.19, "DD-PBE0": 0.24, "HISS": -0.13, "HSE06, relaxed": -0.18}, "from charge +2 to +1": {"r²SCAN": -1.16, "HSE06": -1.35, "DD-PBE0": -1.94, "HISS": -1.79, "HSE06, relaxed": -1.38}}, "repeats": [{"method": "Exact exchange with RPA correlation in our DFT code, on r²SCAN's orbitals, with a screening cutoff of 200 eV and at the same k-point and structures. The program warns of so coarse a mesh, but in one InGaZnO₄ cell a 2×2×2 one moved a level and two barriers by under 0.01 eV (about 1% of a barrier). The gap and the edge are G₀W₀'s, on r²SCAN, with a 2×2×2 mesh and a screening cutoff of 100 eV, and the images' correction is r²SCAN's.", "cell's_gap_eV": 4.04, "level_(+1/−1)_from_the_conduction_edge_eV": -0.33}], "notes": ["At charge +1, the film doesn't go back once the defect is undone, but in r²SCAN stays 0.12 eV over where it began."], "note_on_the_runs": "A run of rough relaxations has up to four, with the time of all and the steps of the longest.", "run_times": ["rough r²SCAN relaxations of a search, in our DFT code, 53 runs (168 atoms): 62 to 1,942 s each on 4 vCPUs (AMD EPYC, Intel Xeon).", "relaxations with a learned potential, and not DFT, 2 runs (168 atoms): 6 to 9 s each on one shared H100.", "r²SCAN relaxation and single point, in our DFT code, 6 runs (168 atoms): 218 to 529 s each on 8 vCPUs (AMD EPYC, Intel Xeon).", "single points in HSE06, DD-PBE0, HISS, with the search for lower states, in our DFT code, 4 runs (168 atoms): 39 to 74 s each on one H100.", "HSE06 relaxation and single point, in our DFT code, 4 runs (168 atoms): 24 to 37 s each on one H100.", "r²SCAN force constants by finite differences, in our DFT code, 3 runs (168 atoms): 202 to 634 s each on 8 vCPUs (AMD EPYC, Intel Xeon).", "the molecule O₂ in each method, in our DFT code (2 atoms): 43 s on one H200.", "the molecule H₂ in each method, in our DFT code (2 atoms): 56 s on one H200.", "single point with r²SCAN, then GW, in our DFT code (168 atoms): 35 s on one H100.", "single point with r²SCAN, then the RPA, in our DFT code, 2 runs (168 atoms): 85 to 87 s each on one H100.", "single points in r²SCAN, HSE06, DD-PBE0, HISS, with the search for lower states, in our DFT code (168 atoms): 124 s on one H100.", "single points in HSE06, with the search for lower states, in our DFT code (168 atoms): 37 s on one H100."]}